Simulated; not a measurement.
{"material": "amorphous SiO₂/largely crystalline HfO₂ with an oxide layer of 75% Pb and 25% Sm", "family": "dipole layers between amorphous silica and largely crystalline hafnia", "design": {"dopant": "Pb", "codopant": "Sm", "share": 25}, "added_cations_1e14_per_cm2": {"Pb": 5.44, "Sm": 1.81}, "method": "Learned potentials made this structure. NEP89 quenched the two films, and PET-MAD relaxed them, and then, with every mass set to 25 u, melted the middle of the stack at 5000 K, held it at 3200 K for 4.5 ps, cooled it to 1400 K in 9 ps and then to 100 K, and relaxed it. r²SCAN in our DFT code at 500 eV (PAW, Γ point, dipole correction) then relaxed it for up to 12 steps, towards 0.12 eV/Å. Atoms tagged 0 stayed where the potentials put them, and those tagged 2 moved as one body. The undoped stacks' and crystalline oxides' values were calculated beforehand in our DFT code, with the same PAW files. A threshold shift is the vacuum step of a blank, which is the same stack with a layer of HfO₂, less this stack's. The learned potential is poor for open 4f shells, so it melted Y in place of Sm, and only the DFT relaxation tells the two apart. There Sm is trivalent, with its 4f electrons held in the core, so their levels are left out of the gap.", "check_against_measurements": "This method missed its check: for six elements, differences between mean shifts were 0.32 V off, where 0.25 was allowed and predicting no change gives 0.44. That supports a large change's direction, and not its size. The other quantities are unchecked. No measured shift was compared for Pb. No measured shift was compared for Sm.", "limits": "There is no silicon channel, gate metal or fixed charge, and the layer was put at the interface by hand. The potentials have no explicit long-range electrostatics. PET-MAD's energies favour large dipoles more than r²SCAN's do, so it probably exaggerates differences between layers. The slab's free faces can set its gap. The melt's height is fixed by an assumed volume for each oxide, which the added thickness mostly repeats.", "note": "This is one small glass. Its step scatters from glass to glass by 0.6 to 1.2 V, depending on the layer, so only the mean of many is a prediction. A state's shares are as our DFT code divides it among the atoms, and another division would give other shares.", "caution": "Some of these results are doubtful; see the notes after them.", "zero_of_the_shifts": "The blank only adds HfO₂ to HfO₂, which should shift nothing, yet its vacuum step lies 0.26 ± 0.05 V from that of the stack with no layer, for an unknown cause. So the zero of these shifts is unsure by about that much, and those from the blank were mostly more negative than the measured ones.", "threshold_shift_of_all_cells_V": {"mean": -0.701, "standard_error": 0.072, "cells": 126, "mean_from_the_stack_with_no_layer": -0.436}, "r2SCAN": {"vacuum_step_hafnia_less_silica_eV": -0.948, "slab_gap_eV": 3.471, "highest_filled_state_shares": {"O": 0.89, "Si": 0.02, "Hf": 0.01, "Sm": 0.0, "Pb": 0.07}, "lowest_empty_state_shares": {"O": 0.39, "Si": 0.02, "Hf": 0.04, "Sm": 0.03, "Pb": 0.52}, "threshold_shift_V": -0.545, "largest_force_left_eV_per_angstrom": 0.557, "dopants": {"Pb": {"effective_coordination_number": 3.29, "oxygen_bond_angstrom": 2.313, "share_of_its_oxygens_on_Si": 0.56, "share_of_its_oxygens_on_Hf": 0.5}, "Sm": {"effective_coordination_number": 6.53, "oxygen_bond_angstrom": 2.363, "share_of_its_oxygens_on_Si": 0.57, "share_of_its_oxygens_on_Hf": 0.5}}, "Si_O_Si_bridges": 40, "oxygens_on_one_Si": 16, "O_O_bonds": 0}, "HSE06_on_that_structure": {"vacuum_step_hafnia_less_silica_eV": -1.017, "slab_gap_eV": 4.286}, "structure_from_the_learned_potentials": {"cell_angstrom": [10.5, 10.5, 30.0], "elements": "O Si Si O O Si Si O O Si O O Si O O O O O Si O O O O O O O O O Si O O Si O O O Si Si O O O Si O O O Si O O Si O O Si Si Si O Si O O O O Si O O Si Si Si O Si Si O O O O Hf Hf O Hf Hf O O O Hf Hf O O O O O O O O O O Hf O O O Hf Hf Hf O O O O O O Hf O Hf O O O O O O O O O Hf Hf Hf O O O Hf O O O Hf O O Hf Hf Hf O O Hf O O Hf O O Hf O Hf Sm Pb O Pb O O O Sm O O Pb O Pb O O Pb Pb", "tags": "10001011111010010011000010101010111011110000100001011100011010100010011012111211221212221212222112122111222112121122222121111112121121222211112211111111111111111", "positions_angstrom": [[0.737, 8.402, 10.196], [2.773, 7.508, 6.287], [5.548, 6.995, 7.091], [3.584, 1.217, 8.032], [2.389, 1.131, 10.428], [3.217, 6.475, 8.797], [10.47, 4.405, 10.54], [10.389, 0.336, 9.947], [4.344, 10.034, 9.97], [4.61, 9.226, 11.383], [8.328, 2.446, 9.46], [2.497, 7.604, 7.886], [4.021, 8.61, 17.374], [8.548, 8.969, 6.129], [0.393, 4.509, 6.865], [5.764, 5.855, 14.524], [6.854, 7.806, 7.603], [10.115, 5.268, 9.228], [3.769, 1.025, 9.614], [5.211, 7.658, 11.248], [9.142, 8.653, 8.699], [6.147, 5.694, 6.329], [2.276, 0.732, 5.899], [8.913, 0.657, 7.666], [0.672, 3.004, 10.108], [10.33, 0.14, 5.522], [3.258, 9.083, 12.265], [8.212, 4.478, 7.573], [6.898, 5.958, 15.655], [4.796, 1.503, 5.749], [9.159, 3.933, 11.445], [2.027, 4.667, 6.819], [2.994, 6.823, 10.362], [7.926, 4.666, 15.506], [5.783, 10.147, 12.056], [0.05, 9.358, 9.12], [5.358, 3.749, 9.797], [3.187, 7.388, 18.069], [8.33, 9.772, 12.322], [3.65, 6.025, 12.774], [6.69, 4.342, 7.03], [7.545, 0.778, 5.406], [4.416, 7.71, 6.135], [2.776, 3.269, 6.409], [7.248, 0.149, 11.538], [5.593, 3.934, 8.172], [2.401, 5.958, 5.851], [9.656, 5.201, 7.681], [9.346, 6.672, 7.07], [7.594, 1.738, 11.929], [8.824, 0.057, 6.134], [0.822, 1.455, 10.674], [9.543, 4.763, 15.515], [0.787, 5.352, 11.568], [1.202, 10.078, 6.227], [2.55, 5.073, 8.307], [4.798, 6.534, 8.451], [10.354, 3.339, 15.414], [4.729, 2.282, 10.079], [6.364, 1.635, 6.162], [6.69, 3.924, 10.694], [6.475, 1.238, 7.745], [7.953, 2.985, 10.945], [3.366, 1.736, 6.516], [7.773, 1.135, 8.728], [0.888, 9.844, 7.817], [4.263, 6.311, 11.332], [8.456, 7.984, 7.395], [6.737, 3.186, 5.918], [4.518, 4.932, 10.515], [7.327, 0.106, 9.91], [1.851, 8.677, 5.633], [4.609, 3.005, 20.464], [4.6, 2.172, 24.169], [5.064, 6.714, 19.937], [6.478, 0.386, 19.29], [1.148, 8.75, 20.416], [2.849, 1.023, 24.593], [6.371, 4.51, 20.855], [2.707, 7.34, 20.75], [2.846, 10.089, 23.065], [6.352, 10.087, 23.064], [2.868, 2.193, 17.022], [4.599, 3.424, 22.587], [0.992, 10.086, 18.82], [6.352, 8.715, 24.534], [9.85, 8.714, 24.545], [8.11, 8.676, 22.582], [2.919, 4.518, 20.982], [2.847, 6.276, 24.594], [8.039, 1.731, 19.018], [4.6, 0.7, 22.778], [9.847, 4.834, 23.07], [8.099, 5.952, 22.774], [6.35, 1.022, 24.592], [2.23, 7.429, 14.364], [6.537, 5.661, 19.044], [4.599, 7.422, 24.166], [1.105, 3.278, 20.466], [1.091, 8.676, 22.582], [8.102, 3.426, 22.585], [1.357, 4.779, 18.955], [4.756, 1.428, 18.827], [6.126, 9.777, 20.886], [1.098, 0.703, 22.776], [2.846, 4.835, 23.072], [4.598, 5.949, 22.779], [2.654, 0.902, 18.529], [8.116, 6.885, 18.832], [6.351, 3.464, 24.54], [2.943, 9.874, 20.672], [8.101, 0.703, 22.773], [6.133, 5.749, 17.088], [9.907, 4.685, 20.834], [1.098, 3.425, 22.59], [2.845, 8.715, 24.533], [6.349, 6.274, 24.592], [8.101, 2.17, 24.167], [6.349, 4.836, 23.069], [8.036, 3.116, 20.519], [4.6, 8.674, 22.582], [9.886, 2.122, 20.788], [4.469, 8.037, 15.924], [4.511, 8.558, 20.506], [6.322, 1.941, 20.763], [10.068, 5.326, 16.993], [0.24, 7.36, 19.34], [8.101, 7.422, 24.165], [8.241, 9.914, 18.566], [9.845, 3.462, 24.543], [9.778, 5.664, 19.03], [3.824, 6.384, 14.875], [1.096, 7.423, 24.166], [0.754, 2.136, 18.627], [9.846, 6.27, 24.594], [9.849, 10.084, 23.067], [9.849, 1.019, 24.594], [1.097, 5.951, 22.778], [3.127, 5.916, 19.447], [10.021, 9.909, 20.926], [8.116, 4.346, 18.92], [9.794, 0.651, 19.366], [2.849, 3.465, 24.545], [1.098, 2.169, 24.172], [1.503, 7.579, 11.985], [9.126, 8.327, 17.327], [7.823, 7.303, 15.516], [1.172, 3.967, 13.39], [2.763, 2.083, 20.307], [0.506, 1.566, 12.272], [3.103, 4.823, 15.922], [1.355, 3.696, 16.988], [0.188, 8.844, 13.407], [5.149, 9.126, 18.519], [2.366, 9.552, 14.461], [4.557, 4.326, 18.85], [4.804, 3.325, 16.734], [3.128, 9.94, 17.174], [10.121, 5.591, 14.239], [8.774, 7.418, 13.319], [9.707, 0.369, 13.659]]}, "structure_after_r2SCAN": {"cell_angstrom": [10.5, 10.5, 30.0], "elements": "O Si Si O O Si Si O O Si O O Si O O O O O Si O O O O O O O O O Si O O Si O O O Si Si O O O Si O O O Si O O Si O O Si Si Si O Si O O O O Si O O Si Si Si O Si Si O O O O Hf Hf O Hf Hf O O O Hf Hf O O O O O O O O O O Hf O O O Hf Hf Hf O O O O O O Hf O Hf O O O O O O O O O Hf Hf Hf O O O Hf O O O Hf O O Hf Hf Hf O O Hf O O Hf O O Hf O Hf Sm Pb O Pb O O O Sm O O Pb O Pb O O Pb Pb", "tags": "10001011111010010011000010101010111011110000100001011100011010100010011012111211221212221212222112122111222112121122222121111112121121222211112211111111111111111", "positions_angstrom": [[0.713, 8.399, 10.218], [2.773, 7.508, 6.287], [5.548, 6.995, 7.091], [3.584, 1.217, 8.032], [2.455, 1.138, 10.379], [3.217, 6.475, 8.797], [10.562, 4.29, 10.426], [10.385, 0.326, 9.932], [4.494, 10.097, 9.928], [4.737, 9.277, 11.334], [8.288, 2.48, 9.417], [2.497, 7.604, 7.886], [4.859, 8.799, 16.622], [8.548, 8.969, 6.129], [0.393, 4.509, 6.865], [6.134, 6.059, 13.928], [6.854, 7.806, 7.603], [10.115, 5.268, 9.228], [3.857, 1.054, 9.592], [5.312, 7.709, 11.162], [9.142, 8.653, 8.699], [6.147, 5.694, 6.329], [2.276, 0.732, 5.899], [8.913, 0.657, 7.666], [0.638, 2.902, 9.803], [10.33, 0.14, 5.522], [3.38, 9.168, 12.18], [8.212, 4.478, 7.573], [7.403, 6.17, 14.914], [4.796, 1.503, 5.749], [9.26, 3.924, 11.368], [2.027, 4.667, 6.819], [3.05, 6.881, 10.34], [8.549, 5.013, 14.582], [5.883, 10.182, 12.076], [0.05, 9.358, 9.12], [5.399, 3.803, 9.793], [4.156, 7.326, 16.984], [8.456, 10.127, 12.399], [3.701, 6.145, 12.71], [6.69, 4.342, 7.03], [7.545, 0.778, 5.406], [4.416, 7.71, 6.135], [2.776, 3.269, 6.409], [7.286, 0.327, 11.571], [5.593, 3.934, 8.172], [2.401, 5.958, 5.851], [9.656, 5.201, 7.681], [9.346, 6.672, 7.07], [7.485, 1.934, 11.891], [8.824, 0.057, 6.134], [0.874, 1.448, 10.525], [10.169, 5.255, 14.625], [1.167, 4.981, 11.374], [1.202, 10.078, 6.227], [2.55, 5.073, 8.307], [4.798, 6.534, 8.451], [11.019, 3.868, 14.359], [4.783, 2.326, 10.1], [6.364, 1.635, 6.162], [6.755, 4.105, 10.616], [6.475, 1.238, 7.745], [7.973, 3.107, 10.878], [3.366, 1.736, 6.516], [7.773, 1.135, 8.728], [0.888, 9.844, 7.817], [4.34, 6.389, 11.265], [8.456, 7.984, 7.395], [6.737, 3.186, 5.918], [4.506, 4.942, 10.522], [7.382, 0.146, 9.955], [1.851, 8.677, 5.633], [5.334, 3.121, 19.73], [5.328, 2.292, 23.41], [5.761, 6.842, 19.187], [7.189, 0.52, 18.554], [1.835, 8.9, 19.653], [3.577, 1.144, 23.834], [7.083, 4.635, 20.114], [3.413, 7.517, 19.717], [3.575, 10.209, 22.307], [7.08, 10.208, 22.305], [3.519, 2.241, 16.258], [5.328, 3.545, 21.829], [1.685, 10.237, 18.095], [7.08, 8.835, 23.775], [10.578, 8.834, 23.787], [8.839, 8.797, 21.824], [3.644, 4.697, 20.192], [3.575, 6.396, 23.836], [8.744, 1.887, 18.276], [5.328, 0.82, 22.02], [10.575, 4.954, 22.311], [8.827, 6.073, 22.016], [7.079, 1.143, 23.834], [2.621, 7.769, 14.431], [7.256, 5.793, 18.316], [5.327, 7.542, 23.407], [1.792, 3.442, 19.716], [1.819, 8.796, 21.824], [8.83, 3.547, 21.827], [2.026, 4.94, 18.179], [5.451, 1.547, 18.108], [6.864, 9.903, 20.144], [1.827, 0.824, 22.018], [3.574, 4.956, 22.314], [5.326, 6.07, 22.021], [3.35, 1.056, 17.842], [8.794, 7.043, 18.108], [7.079, 3.584, 23.782], [3.658, 10.008, 19.979], [8.83, 0.823, 22.015], [6.778, 5.821, 16.387], [10.634, 4.846, 20.079], [1.826, 3.545, 21.831], [3.573, 8.836, 23.775], [7.077, 6.395, 23.834], [8.83, 2.29, 23.409], [7.077, 4.957, 22.311], [8.753, 3.253, 19.769], [5.328, 8.795, 21.824], [10.591, 2.266, 20.052], [5.336, 8.459, 15.131], [5.234, 8.686, 19.777], [7.045, 2.067, 20.027], [10.668, 5.572, 16.189], [0.899, 7.551, 18.565], [8.829, 7.542, 23.407], [8.936, 10.079, 17.775], [10.573, 3.582, 23.785], [10.471, 5.847, 18.269], [4.299, 6.717, 14.681], [1.824, 7.544, 23.408], [1.433, 2.271, 17.91], [10.574, 6.391, 23.836], [10.578, 10.204, 22.309], [10.577, 1.139, 23.836], [1.825, 6.071, 22.02], [3.876, 5.981, 18.563], [10.706, 10.045, 20.18], [8.849, 4.497, 18.182], [10.482, 0.785, 18.63], [3.577, 3.585, 23.786], [1.826, 2.29, 23.413], [1.576, 7.538, 12.144], [9.74, 8.453, 16.503], [8.182, 7.603, 14.877], [2.163, 3.51, 12.688], [3.458, 2.245, 19.582], [0.683, 1.736, 12.124], [3.739, 4.957, 15.552], [1.904, 3.785, 16.187], [0.357, 9.208, 13.286], [5.91, 9.264, 17.814], [2.644, 9.89, 14.254], [5.306, 4.414, 18.112], [5.446, 3.462, 15.951], [3.797, 10.005, 16.587], [10.572, 6.367, 13.562], [8.881, 7.834, 12.676], [9.935, 0.652, 13.66]]}, "notes_on_the_results": {"known_limit": "Where our DFT code holds a lanthanide's 4f shell in the core, it uses pslibrary's PAW files with an added f projector. That projector was set by agreement with VASP, so a repeat in VASP isn't wholly independent. "}, "run_times": ["melt and quench of 2 cells with the learned potential PET-MAD, 64 runs (161 atoms): 2,015 to 6,331 s each on 4 vCPUs (AMD EPYC, Intel Xeon).", "r²SCAN relaxation in our DFT code, 127 runs (161 atoms): 126 to 974 s each on 16 vCPUs (AMD EPYC, Intel Xeon).", "HSE06 single point in our DFT code, 4 runs (161 atoms): 677 to 1,255 s each on 16 vCPUs (AMD EPYC, Intel Xeon)."]}